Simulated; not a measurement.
{"material": "amorphous SiO₂/largely crystalline HfO₂ with an oxide layer of 75% Sc and 25% Ag", "family": "dipole layers between amorphous silica and largely crystalline hafnia", "design": {"dopant": "Sc", "codopant": "Ag", "share": 25}, "added_cations_1e14_per_cm2": {"Ag": 1.81, "Sc": 5.44}, "method": "Learned potentials made this structure. NEP89 quenched the two films, and PET-MAD relaxed them, and then, with every mass set to 25 u, melted the middle of the stack at 5000 K, held it at 3200 K for 4.5 ps, cooled it to 1400 K in 9 ps and then to 100 K, and relaxed it. r²SCAN at 500 eV (PAW, Γ point, dipole correction) then relaxed it for up to 12 steps, towards 0.12 eV/Å. Atoms tagged 0 stayed where the potentials put them, and those tagged 2 moved as one body. The undoped stacks' and crystalline oxides' values were calculated beforehand in the DFT code, with the same PAW files. A threshold shift is the vacuum step of a blank, which is the same stack with a layer of HfO₂, less this stack's.", "check_against_measurements": "This method missed its check: for six elements, differences between mean shifts were 0.32 V off, where 0.25 was allowed and predicting no change gives 0.44. That supports a large change's direction, and not its size. The other quantities are unchecked. No measured shift was compared for Ag. Measured with Sc alone, in other stacks: −0.05 V for a whole film of its oxide, with fixed charge taken out (Adachi et al., ECS Transactions 11(4), 157, 2007).", "limits": "There is no silicon channel, gate metal or fixed charge, and the layer was put at the interface by hand. The potentials have no explicit long-range electrostatics. PET-MAD's energies favour large dipoles more than r²SCAN's do, so it probably exaggerates differences between layers. The slab's free faces can set its gap. The melt's height is fixed by an assumed volume for each oxide, which the added thickness mostly repeats.", "note": "This is one small glass. Its step scatters from glass to glass by 0.6 to 1.2 V, depending on the layer, so only the mean of many is a prediction. A state's shares are as the DFT code divides it among the atoms, and another division would give other shares.", "zero_of_the_shifts": "The blank only adds HfO₂ to HfO₂, which should shift nothing, yet its vacuum step lies 0.26 ± 0.05 V from that of the stack with no layer, for an unknown cause. So the zero of these shifts is unsure by about that much, and those from the blank were mostly more negative than the measured ones.", "threshold_shift_of_all_cells_V": {"mean": -0.388, "standard_error": 0.074, "cells": 125, "mean_from_the_stack_with_no_layer": -0.122}, "r2SCAN": {"vacuum_step_hafnia_less_silica_eV": 0.325, "slab_gap_eV": 3.326, "highest_filled_state_shares": {"Si": 0.01, "O": 0.92, "Hf": 0.02, "Sc": 0.02, "Ag": 0.03}, "lowest_empty_state_shares": {"Si": 0.16, "O": 0.5, "Hf": 0.01, "Sc": 0.03, "Ag": 0.3}, "threshold_shift_V": -2.158, "largest_force_left_eV_per_angstrom": 0.083, "dopants": {"Ag": {"effective_coordination_number": 2.25, "oxygen_bond_angstrom": 2.186, "share_of_its_oxygens_on_Si": 0.8, "share_of_its_oxygens_on_Hf": 0.2}, "Sc": {"effective_coordination_number": 4.94, "oxygen_bond_angstrom": 2.073, "share_of_its_oxygens_on_Si": 0.6, "share_of_its_oxygens_on_Hf": 0.64}}, "Si_O_Si_bridges": 37, "oxygens_on_one_Si": 21, "O_O_bonds": 0}, "structure_from_the_learned_potentials": {"cell_angstrom": [10.5, 10.5, 29.0], "elements": "Si O O O O Si O Si O O O O O O O O Si O O O O Si Si O Si Si Si Si O O O O O O O O O Si O O O Si Si O O O Si O Si Si Si Si O O Si O O O O O O O Si Si O O Si Si O Si O O Hf O O O Hf O O Hf O Hf Hf Hf O O O Hf Hf Hf O O O O O O O O O O O Hf O Hf Hf O O O Hf Hf O Hf O Hf O O O O O Hf Hf O O O O O Hf O O O O Hf Hf O Hf O O O O O O O Hf Hf O Sc O Sc O Ag O Sc O Sc O Sc O O O O Sc Ag", "tags": "111110011001101000000000011101110111111111001001100110110110101100000001212111111121211212121212122122221121111111212222212221112212211122221222111111111111111111", "positions_angstrom": [[2.279, 10.128, 11.649], [7.076, 5.77, 12.355], [1.232, 7.885, 14.232], [2.78, 6.331, 12.195], [4.799, 0.452, 10.692], [8.188, 0.898, 7.072], [1.486, 5.811, 5.423], [6.265, 0.09, 11.365], [0.25, 6.975, 11.894], [5.612, 6.841, 7.419], [10.018, 4.666, 8.682], [5.118, 4.219, 11.327], [0.577, 2.68, 19.544], [2.063, 1.444, 8.043], [9.236, 8.383, 13.409], [3.98, 1.221, 6.094], [5.26, 0.381, 6.665], [0.76, 6.857, 7.738], [5.217, 0.581, 8.266], [10.128, 4.132, 6.176], [8.543, 2.496, 7.398], [6.962, 6.324, 8.218], [1.515, 7.2, 6.332], [6.756, 0.891, 6.26], [4.861, 9.972, 9.374], [3.827, 7.561, 12.108], [9.105, 0.568, 10.924], [9.994, 1.317, 13.922], [9.312, 0.175, 6.098], [3.126, 3.469, 15.338], [1.616, 5.731, 9.969], [3.264, 8.851, 11.282], [3.102, 7.544, 6.546], [0.895, 9.513, 12.226], [7.503, 1.052, 10.906], [2.891, 0.769, 12.589], [6.366, 9.358, 10.065], [7.473, 1.108, 16.675], [1.955, 0.161, 10.132], [10.135, 1.222, 9.802], [6.599, 5.635, 9.642], [2.16, 4.526, 16.202], [1.259, 4.335, 6.136], [4.125, 8.691, 8.681], [4.096, 8.06, 13.596], [7.865, 5.227, 7.352], [2.407, 1.551, 6.413], [8.723, 5.101, 14.318], [1.373, 5.881, 11.564], [0.943, 5.465, 8.559], [9.067, 4.085, 7.431], [7.893, 9.131, 9.352], [10.01, 0.006, 14.87], [0.387, 9.993, 7.962], [0.258, 8.21, 12.983], [9.502, 0.915, 12.42], [1.448, 0.438, 5.717], [8.938, 9.446, 10.548], [5.077, 6.972, 11.268], [7.754, 7.709, 8.651], [0.99, 4.438, 12.159], [8.077, 10.421, 8.417], [5.94, 5.585, 11.16], [7.28, 5.775, 13.968], [0.643, 8.482, 5.779], [5.111, 9.277, 6.34], [0.287, 9.986, 6.339], [4.492, 8.036, 7.224], [2.027, 2.975, 5.679], [0.948, 0.635, 8.963], [1.867, 4.512, 7.639], [5.997, 4.882, 14.602], [8.362, 9.603, 22.039], [1.615, 8.611, 17.019], [4.481, 9.596, 23.525], [0.606, 4.379, 15.681], [9.607, 1.187, 19.475], [1.468, 1.34, 16.414], [9.107, 8.92, 16.89], [5.748, 6.606, 16.667], [7.135, 7.116, 14.904], [2.198, 7.664, 18.763], [0.527, 0.841, 23.136], [5.058, 7.774, 19.568], [7.246, 0.854, 21.755], [0.784, 6.318, 19.052], [2.306, 3.981, 17.784], [5.778, 0.849, 23.149], [5.198, 3.425, 15.653], [3.119, 6.087, 22.044], [3.148, 10.038, 15.1], [1.672, 9.589, 23.563], [8.678, 9.899, 19.868], [4.481, 6.09, 23.526], [8.584, 5.708, 19.914], [1.673, 6.086, 23.563], [7.319, 5.208, 17.034], [6.926, 6.102, 23.577], [1.676, 2.587, 23.562], [5.795, 3.047, 19.198], [4.531, 4.346, 21.561], [0.529, 7.839, 23.14], [4.527, 0.844, 21.564], [0.528, 4.339, 23.139], [4.181, 4.421, 19.21], [3.352, 2.616, 19.903], [4.484, 2.598, 23.518], [4.846, 1.641, 14.654], [5.131, 1.078, 19.418], [2.055, 1.891, 18.29], [7.125, 10.475, 15.546], [0.275, 10.144, 16.764], [3.824, 0.997, 18.006], [10.373, 4.682, 19.548], [9.774, 0.853, 21.552], [6.614, 0.671, 17.975], [9.778, 7.848, 21.556], [4.531, 7.838, 21.567], [9.731, 9.602, 23.51], [5.778, 4.349, 23.151], [8.364, 6.102, 22.044], [4.979, 8.273, 15.81], [7.249, 7.85, 21.759], [6.927, 2.6, 23.571], [6.924, 9.6, 23.568], [6.601, 7.68, 18.073], [7.364, 4.449, 18.966], [3.183, 9.032, 19.822], [2.0, 0.839, 21.748], [9.732, 6.097, 23.518], [8.349, 2.699, 19.933], [8.362, 2.603, 22.04], [3.117, 9.59, 22.046], [3.992, 7.302, 17.877], [2.864, 8.002, 15.375], [4.787, 4.671, 17.186], [9.776, 4.351, 21.555], [2.005, 7.837, 21.754], [7.249, 4.356, 21.76], [2.001, 4.338, 21.749], [5.848, 9.607, 19.698], [9.734, 2.599, 23.512], [5.78, 7.846, 23.153], [3.117, 2.59, 22.041], [2.685, 6.025, 15.912], [10.498, 4.01, 13.828], [9.322, 4.068, 17.988], [5.108, 9.893, 14.579], [6.215, 10.065, 12.83], [5.287, 2.676, 12.767], [0.759, 0.254, 18.657], [7.572, 9.352, 18.39], [5.801, 5.712, 19.479], [2.67, 1.404, 14.61], [3.279, 6.142, 19.95], [8.729, 4.015, 16.136], [9.112, 2.555, 14.508], [7.045, 2.633, 16.291], [0.904, 2.113, 13.748], [9.002, 1.055, 17.347], [8.349, 8.86, 15.036], [2.928, 3.278, 11.534]]}, "structure_after_r2SCAN": {"cell_angstrom": [10.5, 10.5, 29.0], "elements": "Si O O O O Si O Si O O O O O O O O Si O O O O Si Si O Si Si Si Si O O O O O O O O O Si O O O Si Si O O O Si O Si Si Si Si O O Si O O O O O O O Si Si O O Si Si O Si O O Hf O O O Hf O O Hf O Hf Hf Hf O O O Hf Hf Hf O O O O O O O O O O O Hf O Hf Hf O O O Hf Hf O Hf O Hf O O O O O Hf Hf O O O O O Hf O O O O Hf Hf O Hf O O O O O O O Hf Hf O Sc O Sc O Ag O Sc O Sc O Sc O O O O Sc Ag", "tags": "111110011001101000000000011101110111111111001001100110110110101100000001212111111121211212121212122122221121111111212222212221112212211122221222111111111111111111", "positions_angstrom": [[2.226, 9.832, 11.569], [7.196, 5.736, 12.32], [1.275, 7.874, 14.283], [2.892, 6.188, 12.166], [4.802, 0.43, 10.71], [8.188, 0.898, 7.072], [1.486, 5.811, 5.423], [6.28, 0.074, 11.372], [0.295, 6.5, 12.212], [5.612, 6.841, 7.419], [10.018, 4.666, 8.682], [5.262, 4.156, 11.285], [0.623, 2.516, 19.475], [2.063, 1.444, 8.043], [9.252, 8.192, 13.354], [3.98, 1.221, 6.094], [5.26, 0.381, 6.665], [0.76, 6.857, 7.738], [5.217, 0.581, 8.266], [10.128, 4.132, 6.176], [8.543, 2.496, 7.398], [6.962, 6.324, 8.218], [1.515, 7.2, 6.332], [6.756, 0.891, 6.26], [4.861, 9.972, 9.374], [3.895, 7.454, 12.064], [9.121, 0.527, 10.904], [10.062, 1.221, 13.889], [9.312, 0.175, 6.098], [3.182, 3.308, 15.271], [1.589, 5.754, 9.972], [3.307, 8.676, 11.142], [3.102, 7.544, 6.546], [0.865, 9.086, 11.993], [7.532, 1.028, 10.928], [2.783, 0.398, 12.622], [6.368, 9.364, 10.04], [7.522, 0.976, 16.624], [1.934, 0.071, 10.116], [10.139, 1.227, 9.783], [6.663, 5.609, 9.624], [2.227, 4.378, 16.115], [1.259, 4.335, 6.136], [4.125, 8.691, 8.681], [4.075, 8.043, 13.528], [7.865, 5.227, 7.352], [2.407, 1.551, 6.413], [8.793, 4.996, 14.274], [1.508, 5.637, 11.586], [0.943, 5.465, 8.559], [9.067, 4.085, 7.431], [7.89, 9.125, 9.343], [10.055, -0.11, 14.798], [0.387, 9.993, 7.962], [0.284, 7.944, 13.017], [9.64, 0.806, 12.367], [1.448, 0.438, 5.717], [8.952, 9.418, 10.516], [5.184, 6.914, 11.268], [7.754, 7.709, 8.651], [1.208, 4.13, 12.052], [8.077, 10.421, 8.417], [6.043, 5.524, 11.155], [7.363, 5.687, 13.931], [0.643, 8.482, 5.779], [5.111, 9.277, 6.34], [0.287, 9.986, 6.339], [4.492, 8.036, 7.224], [2.027, 2.975, 5.679], [0.948, 0.635, 8.963], [1.867, 4.512, 7.639], [6.07, 4.798, 14.546], [8.408, 9.438, 21.956], [1.646, 8.446, 16.999], [4.527, 9.431, 23.442], [0.677, 4.27, 15.57], [9.652, 1.025, 19.404], [1.501, 1.201, 16.355], [9.155, 8.789, 16.817], [5.8, 6.427, 16.603], [7.212, 7.005, 14.887], [2.212, 7.501, 18.748], [0.574, 0.676, 23.053], [5.087, 7.623, 19.481], [7.293, 0.689, 21.673], [0.815, 6.13, 18.991], [2.346, 3.822, 17.693], [5.825, 0.684, 23.067], [5.263, 3.291, 15.54], [3.165, 5.922, 21.962], [3.25, 9.926, 15.184], [1.718, 9.424, 23.481], [8.721, 9.738, 19.785], [4.528, 5.925, 23.444], [8.62, 5.532, 19.834], [1.72, 5.921, 23.481], [7.371, 5.052, 16.962], [6.973, 5.937, 23.495], [1.723, 2.422, 23.48], [5.83, 2.892, 19.14], [4.578, 4.181, 21.479], [0.576, 7.674, 23.058], [4.574, 0.679, 21.481], [0.575, 4.174, 23.057], [4.221, 4.257, 19.134], [3.388, 2.451, 19.821], [4.531, 2.433, 23.436], [4.866, 1.527, 14.5], [5.168, 0.921, 19.343], [2.098, 1.735, 18.23], [7.145, 10.341, 15.509], [0.326, 9.979, 16.7], [3.872, 0.837, 17.922], [10.404, 4.5, 19.476], [9.82, 0.688, 21.469], [6.679, 0.557, 17.937], [9.825, 7.682, 21.474], [4.578, 7.673, 21.484], [9.778, 9.437, 23.427], [5.824, 4.184, 23.069], [8.411, 5.937, 21.962], [5.046, 8.094, 15.717], [7.296, 7.685, 21.676], [6.974, 2.435, 23.489], [6.97, 9.435, 23.486], [6.628, 7.53, 17.991], [7.404, 4.281, 18.894], [3.227, 8.884, 19.765], [2.047, 0.674, 21.665], [9.779, 5.932, 23.435], [8.403, 2.541, 19.849], [8.409, 2.438, 21.958], [3.164, 9.425, 21.964], [3.992, 7.181, 17.782], [2.943, 7.883, 15.417], [4.835, 4.488, 17.096], [9.822, 4.186, 21.473], [2.051, 7.672, 21.672], [7.295, 4.191, 21.678], [2.047, 4.173, 21.667], [5.888, 9.451, 19.61], [9.781, 2.434, 23.429], [5.826, 7.681, 23.071], [3.163, 2.425, 21.959], [2.774, 5.867, 15.814], [10.546, 3.948, 13.728], [9.366, 3.888, 17.908], [5.147, 9.759, 14.534], [6.279, 9.953, 12.795], [5.138, 2.692, 12.697], [0.799, 0.099, 18.577], [7.6, 9.195, 18.321], [5.827, 5.556, 19.356], [2.707, 1.252, 14.626], [3.325, 5.99, 19.858], [8.786, 3.887, 16.07], [9.166, 2.465, 14.418], [7.082, 2.488, 16.206], [0.97, 2.017, 13.735], [9.058, 0.926, 17.256], [8.39, 8.746, 14.979], [2.54, 2.426, 11.65]]}, "run_times": ["melt and quench of 2 cells with the learned potential PET-MAD, 64 runs (162 atoms): 1,986 to 4,595 s each on 4 vCPUs (AMD EPYC, Intel Xeon).", "r²SCAN relaxation, 125 runs (162 atoms): 136 to 668 s each on 16 vCPUs (AMD EPYC, Intel Xeon).", "HSE06 single point, 4 runs (162 atoms): 524 to 683 s each on 16 vCPUs (AMD EPYC)."]}